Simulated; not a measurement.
{"material": "amorphous SiO₂/largely crystalline HfO₂ with an oxide layer of 75% La and 25% P", "family": "dipole layers between amorphous silica and largely crystalline hafnia", "design": {"dopant": "La", "codopant": "P", "share": 25}, "added_cations_1e14_per_cm2": {"La": 5.44, "P": 1.81}, "method": "Learned potentials made this structure. NEP89 quenched the two films, and PET-MAD relaxed them, and then, with every mass set to 25 u, melted the middle of the stack at 5000 K, held it at 3200 K for 4.5 ps, cooled it to 1400 K in 9 ps and then to 100 K, and relaxed it. r²SCAN at 500 eV (PAW, Γ point, dipole correction) then relaxed it for up to 12 steps, towards 0.12 eV/Å. Atoms tagged 0 stayed where the potentials put them, and those tagged 2 moved as one body. The undoped stacks' and crystalline oxides' values were calculated beforehand in the DFT code, with the same PAW files. A threshold shift is the vacuum step of a blank, which is the same stack with a layer of HfO₂, less this stack's. In trials with P alone, no chain of bonds joined the silica to the hafnia in 3 of 16 cells. The shift of such a cell is that of two separate faces with the oxide between them, and not of a bonded gate stack.", "check_against_measurements": "This method missed its check: for six elements, differences between mean shifts were 0.32 V off, where 0.25 was allowed and predicting no change gives 0.44. That supports a large change's direction, and not its size. The other quantities are unchecked. No measured shift was compared for P.", "limits": "There is no silicon channel, gate metal or fixed charge, and the layer was put at the interface by hand. The potentials have no explicit long-range electrostatics. PET-MAD's energies favour large dipoles more than r²SCAN's do, so it probably exaggerates differences between layers. The slab's free faces can set its gap. The melt's height is fixed by an assumed volume for each oxide, which the added thickness mostly repeats.", "note": "This is one small glass. Its step scatters from glass to glass by 0.6 to 1.2 V, depending on the layer, so only the mean of many is a prediction. A state's shares are as the DFT code divides it among the atoms, and another division would give other shares.", "zero_of_the_shifts": "The blank only adds HfO₂ to HfO₂, which should shift nothing, yet its vacuum step lies 0.26 ± 0.05 V from that of the stack with no layer, for an unknown cause. So the zero of these shifts is unsure by about that much, and those from the blank were mostly more negative than the measured ones.", "threshold_shift_of_all_cells_V": {"mean": -0.515, "standard_error": 0.074, "cells": 128, "mean_from_the_stack_with_no_layer": -0.25}, "r2SCAN": {"vacuum_step_hafnia_less_silica_eV": -1.071, "slab_gap_eV": 3.963, "highest_filled_state_shares": {"O": 0.95, "Si": 0.0, "Hf": 0.05, "La": 0.0, "P": 0.0}, "lowest_empty_state_shares": {"O": 0.42, "Si": 0.0, "Hf": 0.51, "La": 0.07, "P": 0.0}, "threshold_shift_V": -0.518, "largest_force_left_eV_per_angstrom": 0.103, "dopants": {"La": {"effective_coordination_number": 5.01, "oxygen_bond_angstrom": 2.445, "share_of_its_oxygens_on_Si": 0.52, "share_of_its_oxygens_on_Hf": 0.56}, "P": {"effective_coordination_number": 3.95, "oxygen_bond_angstrom": 1.545, "share_of_its_oxygens_on_Si": 0.0, "share_of_its_oxygens_on_Hf": 0.62}}, "Si_O_Si_bridges": 41, "oxygens_on_one_Si": 14, "O_O_bonds": 0}, "structure_from_the_learned_potentials": {"cell_angstrom": [10.5, 10.5, 30.0], "elements": "O Si O O Si O O O O O O O Si Si O O Si Si O O Si O O O O O O Si Si O Si Si O Si Si Si O Si O O O Si Si O O O O O Si Si O O Si Si O O O O O O Si O O O O Si O O O O Si O O O O Hf O O Hf O O O O O O O Hf O O O O O O Hf O O O O Hf O O O Hf Hf O O Hf Hf O O O O O O O O Hf O Hf O Hf Hf O Hf O Hf O Hf O Hf Hf O Hf O O Hf O Hf Hf O O Hf O Hf La O P P O La La O La O O La La O O O O O O O O O", "tags": "1110101000100111000001001001111110110001010111110001001000010100101100101222221122111122212121221122121111222111111212221222212121112121222112111111111111111111111111", "positions_angstrom": [[2.312, 3.66, 10.346], [1.409, 8.4, 12.318], [10.377, 2.072, 10.753], [10.174, 3.996, 5.334], [8.176, 1.175, 15.343], [6.128, 1.006, 5.812], [5.824, 1.384, 10.405], [4.032, 7.667, 8.436], [0.287, 7.834, 7.65], [8.171, 8.088, 8.0], [10.308, 3.866, 15.05], [9.475, 1.37, 5.726], [5.433, 10.312, 6.706], [3.667, 4.372, 9.689], [9.631, 8.756, 10.022], [8.627, 0.322, 11.548], [9.619, 8.668, 8.4], [2.504, 10.096, 6.968], [2.319, 4.42, 5.713], [2.261, 8.677, 6.166], [0.765, 8.012, 6.106], [6.436, 7.008, 9.894], [1.303, 0.606, 6.595], [10.314, 9.224, 5.495], [8.29, 8.31, 12.301], [5.412, 8.695, 6.389], [7.575, 3.194, 5.636], [2.83, 1.603, 16.852], [3.444, 10.477, 12.764], [7.723, 2.922, 11.21], [4.778, 7.226, 9.858], [8.768, 1.706, 10.714], [10.301, 4.436, 9.945], [4.936, 7.294, 7.131], [6.019, 2.833, 11.159], [0.754, 3.499, 10.878], [6.409, 2.52, 7.939], [6.594, 1.3, 9.0], [6.242, 6.45, 7.578], [5.104, 3.753, 10.155], [8.523, 5.543, 8.558], [9.276, 9.319, 11.531], [10.264, 0.127, 6.379], [8.186, 1.294, 9.269], [0.882, 6.999, 12.917], [4.39, 8.615, 10.597], [5.481, 2.995, 12.629], [4.982, 10.416, 13.317], [9.132, 2.937, 6.043], [0.816, 5.0, 5.966], [6.099, 10.469, 8.189], [1.857, 8.375, 10.732], [6.217, 2.586, 6.313], [9.75, 4.507, 8.432], [0.19, 9.506, 12.343], [9.269, 3.171, 7.647], [0.504, 5.069, 7.565], [4.152, 6.164, 6.255], [0.719, 6.55, 5.402], [2.621, 9.102, 13.169], [3.755, 4.588, 6.486], [0.599, 3.841, 12.446], [2.544, 9.824, 8.56], [3.454, 4.271, 8.049], [3.116, 0.18, 11.142], [7.463, 6.754, 8.571], [9.329, 1.487, 16.498], [7.829, 2.712, 14.938], [3.888, 0.28, 6.566], [4.923, 3.544, 5.987], [2.978, 9.401, 10.121], [9.679, 10.195, 7.842], [5.093, 2.181, 19.124], [2.712, 2.432, 22.646], [10.486, 2.424, 22.84], [4.116, 7.673, 23.136], [2.744, 0.675, 24.597], [7.996, 0.676, 24.597], [3.221, 2.451, 20.247], [6.804, 0.447, 15.886], [10.48, 5.92, 22.845], [7.99, 4.174, 24.611], [1.241, 2.846, 20.209], [9.109, 7.594, 20.941], [3.639, 7.001, 18.417], [9.084, 4.239, 21.099], [9.363, 4.171, 23.136], [2.74, 4.172, 24.606], [0.305, 0.669, 24.655], [10.144, 7.182, 17.184], [2.703, 5.918, 22.649], [9.083, 2.768, 18.933], [7.953, 5.918, 22.65], [7.609, 5.792, 20.589], [7.962, 2.434, 22.65], [10.486, 9.418, 22.837], [6.584, 0.386, 20.97], [9.969, 9.29, 19.191], [1.454, 2.423, 24.228], [7.992, 7.671, 24.601], [5.828, 5.97, 19.462], [5.551, 7.678, 24.666], [8.962, 3.56, 16.609], [10.251, 7.323, 19.229], [3.831, 0.637, 20.965], [2.516, 1.577, 18.455], [4.116, 4.175, 23.135], [6.704, 2.426, 24.233], [5.232, 9.423, 22.844], [5.165, 9.631, 18.558], [3.036, 3.056, 16.09], [6.809, 3.914, 20.181], [6.698, 8.248, 20.064], [8.969, 5.789, 19.125], [2.804, 1.279, 13.536], [0.301, 7.672, 24.66], [6.027, 0.908, 17.778], [5.556, 0.675, 24.658], [9.368, 7.669, 23.133], [5.549, 4.174, 24.664], [8.238, 9.556, 20.439], [4.122, 0.676, 23.132], [2.74, 7.671, 24.603], [6.7, 5.924, 24.236], [5.237, 2.427, 22.843], [7.75, 2.1, 20.465], [5.229, 5.926, 22.849], [5.054, 9.584, 20.589], [2.71, 9.422, 22.647], [10.45, 4.154, 19.611], [3.355, 6.022, 20.173], [6.785, 2.953, 17.353], [1.452, 9.419, 24.228], [7.666, 7.66, 17.42], [7.962, 9.422, 22.648], [5.59, 4.1, 18.506], [0.298, 4.17, 24.662], [9.373, 0.671, 23.13], [6.702, 9.423, 24.23], [1.272, 6.044, 19.708], [9.265, 0.792, 20.991], [1.448, 5.918, 24.232], [4.112, 7.747, 20.98], [5.582, 7.59, 18.151], [0.107, 0.942, 18.436], [3.764, 5.977, 15.186], [5.163, 6.468, 15.538], [8.726, 7.023, 16.502], [8.828, 0.235, 14.248], [2.306, 5.129, 16.829], [0.586, 1.703, 14.154], [5.173, 7.93, 16.129], [5.001, 2.107, 14.537], [4.29, 0.926, 16.599], [6.168, 6.48, 14.411], [9.838, 5.532, 13.488], [6.938, 8.917, 13.997], [7.739, 0.49, 18.84], [8.799, 7.62, 15.108], [3.888, 5.91, 10.238], [8.449, 5.51, 16.326], [5.579, 5.648, 16.861], [0.268, 4.084, 17.615], [3.959, 4.225, 21.023], [1.474, 0.933, 16.256], [3.526, 4.346, 18.65]]}, "structure_after_r2SCAN": {"cell_angstrom": [10.5, 10.5, 30.0], "elements": "O Si O O Si O O O O O O O Si Si O O Si Si O O Si O O O O O O Si Si O Si Si O Si Si Si O Si O O O Si Si O O O O O Si Si O O Si Si O O O O O O Si O O O O Si O O O O Si O O O O Hf O O Hf O O O O O O O Hf O O O O O O Hf O O O O Hf O O O Hf Hf O O Hf Hf O O O O O O O O Hf O Hf O Hf Hf O Hf O Hf O Hf O Hf Hf O Hf O O Hf O Hf Hf O O Hf O Hf La O P P O La La O La O O La La O O O O O O O O O", "tags": "1110101000100111000001001001111110110001010111110001001000010100101100101222221122111122212121221122121111222111111212221222212121112121222112111111111111111111111111", "positions_angstrom": [[2.333, 3.66, 10.336], [1.398, 8.468, 12.295], [10.396, 2.071, 10.685], [10.174, 3.996, 5.334], [7.967, 1.23, 15.223], [6.128, 1.006, 5.812], [5.846, 1.417, 10.415], [4.032, 7.667, 8.436], [0.287, 7.834, 7.65], [8.171, 8.088, 8.0], [9.951, 4.158, 14.859], [9.475, 1.37, 5.726], [5.433, 10.312, 6.706], [3.678, 4.385, 9.677], [9.636, 8.758, 10.021], [8.626, 0.356, 11.525], [9.619, 8.668, 8.4], [2.504, 10.096, 6.968], [2.319, 4.42, 5.713], [2.261, 8.677, 6.166], [0.765, 8.012, 6.106], [6.434, 7.009, 9.895], [1.303, 0.606, 6.595], [10.314, 9.224, 5.495], [8.275, 8.317, 12.255], [5.412, 8.695, 6.389], [7.575, 3.194, 5.636], [2.578, 1.809, 16.671], [3.353, 10.579, 12.719], [7.766, 2.958, 11.123], [4.773, 7.231, 9.861], [8.787, 1.711, 10.654], [10.308, 4.453, 9.944], [4.936, 7.294, 7.131], [6.059, 2.897, 11.101], [0.775, 3.494, 10.848], [6.409, 2.52, 7.939], [6.594, 1.3, 9.0], [6.242, 6.45, 7.578], [5.134, 3.777, 10.075], [8.523, 5.543, 8.558], [9.26, 9.346, 11.516], [10.264, 0.127, 6.379], [8.19, 1.265, 9.231], [0.85, 7.066, 12.858], [4.39, 8.626, 10.592], [5.533, 3.16, 12.553], [4.894, 10.589, 13.251], [9.132, 2.937, 6.043], [0.816, 5.0, 5.966], [6.099, 10.469, 8.189], [1.85, 8.404, 10.717], [6.217, 2.586, 6.313], [9.75, 4.507, 8.432], [0.169, 9.564, 12.326], [9.269, 3.171, 7.647], [0.504, 5.069, 7.565], [4.152, 6.164, 6.255], [0.719, 6.55, 5.402], [2.602, 9.172, 13.145], [3.755, 4.588, 6.486], [0.58, 3.84, 12.404], [2.544, 9.824, 8.56], [3.454, 4.271, 8.049], [3.089, 0.221, 11.085], [7.463, 6.754, 8.571], [9.113, 1.631, 16.347], [7.616, 2.741, 14.734], [3.888, 0.28, 6.566], [4.923, 3.544, 5.987], [2.978, 9.414, 10.11], [9.679, 10.195, 7.842], [4.849, 2.437, 18.959], [2.39, 2.695, 22.444], [10.164, 2.686, 22.638], [3.794, 7.936, 22.934], [2.422, 0.938, 24.395], [7.674, 0.938, 24.395], [2.939, 2.712, 20.043], [6.569, 0.57, 15.781], [10.158, 6.183, 22.643], [7.668, 4.437, 24.409], [0.945, 3.092, 19.993], [8.834, 7.866, 20.763], [3.318, 7.254, 18.18], [8.779, 4.484, 20.897], [9.041, 4.433, 22.934], [2.418, 4.435, 24.404], [-0.016, 0.932, 24.453], [9.803, 7.343, 17.036], [2.382, 6.181, 22.446], [8.771, 3.017, 18.734], [7.632, 6.181, 22.448], [7.298, 6.074, 20.382], [7.641, 2.697, 22.448], [10.165, 9.681, 22.635], [6.288, 0.632, 20.771], [9.692, 9.539, 18.998], [1.132, 2.686, 24.026], [7.671, 7.934, 24.399], [5.51, 6.228, 19.216], [5.23, 7.941, 24.464], [8.676, 3.708, 16.402], [9.994, 7.579, 19.065], [3.552, 0.896, 20.77], [2.268, 1.815, 18.273], [3.794, 4.437, 22.933], [6.383, 2.689, 24.031], [4.911, 9.686, 22.642], [4.858, 9.852, 18.376], [2.753, 3.25, 15.889], [6.535, 4.195, 19.928], [6.417, 8.479, 19.882], [8.694, 6.074, 18.981], [2.649, 1.375, 13.427], [-0.02, 7.934, 24.458], [5.75, 1.128, 17.617], [5.234, 0.937, 24.456], [9.046, 7.932, 22.931], [5.227, 4.437, 24.462], [7.951, 9.813, 20.234], [3.8, 0.939, 22.93], [2.419, 7.934, 24.401], [6.378, 6.186, 24.034], [4.915, 2.69, 22.641], [7.439, 2.363, 20.271], [4.908, 6.189, 22.647], [4.764, 9.828, 20.4], [2.389, 9.684, 22.445], [10.148, 4.407, 19.406], [3.088, 6.265, 19.938], [6.437, 3.13, 17.076], [1.131, 9.682, 24.026], [7.327, 7.913, 17.109], [7.641, 9.684, 22.446], [5.31, 4.337, 18.262], [-0.023, 4.433, 24.46], [9.051, 0.933, 22.928], [6.381, 9.686, 24.028], [0.997, 6.26, 19.496], [8.966, 1.058, 20.794], [1.127, 6.181, 24.03], [3.804, 7.998, 20.772], [5.248, 7.845, 17.906], [-0.146, 1.196, 18.326], [3.391, 6.243, 14.927], [4.796, 6.684, 15.296], [8.4, 7.092, 16.366], [8.602, 0.203, 14.2], [2.006, 5.335, 16.606], [0.434, 1.872, 14.029], [4.846, 8.146, 15.887], [4.875, 2.283, 14.43], [4.033, 1.127, 16.43], [5.813, 6.663, 14.182], [9.66, 5.713, 13.184], [6.774, 9.0, 13.885], [7.46, 0.732, 18.662], [8.552, 7.44, 14.89], [3.889, 5.916, 10.245], [8.01, 5.602, 16.461], [5.182, 5.844, 16.607], [-0.005, 4.238, 17.418], [3.659, 4.481, 20.829], [1.238, 1.1, 16.096], [3.259, 4.575, 18.452]]}, "run_times": ["melt and quench of 2 cells with the learned potential PET-MAD, 64 runs (166 atoms): 2,518 to 6,995 s each on 4 vCPUs (AMD EPYC, Intel Xeon).", "r²SCAN relaxation, 128 runs (166 atoms): 120 to 967 s each on 16 vCPUs (AMD EPYC, Intel Xeon).", "HSE06 single point, 4 runs (166 atoms): 465 to 1,938 s each on 16 vCPUs (AMD EPYC, Intel Xeon)."]}